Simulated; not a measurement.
{"formula": "La3RuI3", "space_group": "P2_1/m", "property": "Seebeck coefficient against doping and temperature", "of": {"carriers": "holes"}, "method": {"name": "Boltzmann equation at a constant relaxation time, on r²SCAN's bands with spin–orbit coupling and without rVV10", "program": "The DFT code and BoltzTraP2 26.3.1", "known_error": "In our tests on six undoped semimetals at 300 K, it had the wrong sign in four, and missed the measured coefficients by 9 to 177 μV/K. In later tests with the DFT code on ScAs and WSi₂, whose bands overlap by over 1 eV, it had the right signs, and missed their small coefficients by up to 7 μV/K. In our tests on 18 doped crystals with gaps under 1 eV in r²SCAN, it missed 76 measured coefficients by 24 μV/K in the median, and nine in ten by under 100. Our checks add no k-points between the lines that a note describes, so a value can occasionally be off by several times what they show, above all where many bands cross near an edge, as in a supercell. The valence and conduction bands come so close near the Fermi level that the interpolation may not follow them, which our checks wouldn't show. That can put the mean conductivities about 10% off, the first set's mean coefficients about 10% or 10 μV/K, whichever is more, and the other values perhaps further."}, "notes": ["Each mass is that of one parabolic band with as many holes and the same conductivity or Seebeck coefficient. Those are of the holes alone, and count the undoped crystal's own among them.", "While one sign of carrier conducts, the coefficient depends on how the relaxation time changes with energy, and not on its length. The second set of values has scattering in proportion to the density of states, which in doped crystals missed measurements by more, nearly always falling short, and sometimes had the wrong sign. Among undoped semimetals it had the measured sign in CoSi, NbP, NbAs, TaAs and ScAs, but on r²SCAN's bands not in Fe₂VAl.", "Doping only moves the Fermi level in the static crystal's bands, which is crude at 10²¹ per cm³. Phonon drag and polarons are left out, and whether the crystal can be so doped or so heated isn't calculated."], "caution": "Some of these results are doubtful; see the notes after them.", "structure": {"cell": {"a": 9.445, "b": 4.363, "c": 12.378, "beta": 93.4}, "sites": [["La", "2e", 0.0977, 0.25, 0.396], ["La", "2e", 0.1185, 0.25, 0.8334], ["La", "2e", 0.6792, 0.25, 0.3762], ["Ru", "2e", 0.1164, 0.25, 0.6336], ["I", "2e", 0.1376, 0.25, 0.12], ["I", "2e", 0.6091, 0.25, 0.6385], ["I", "2e", 0.6257, 0.25, 0.114]], "relaxed_in": "r²SCAN+rVV10", "starting_structure": "a measured one from the Crystallography Open Database"}, "values": {"net_doping_per_cm3": [1e+18, 1e+19, 1e+20, 1e+21], "seebeck_coefficient_microvolt_per_K": {"300 K": [8, 17, 79, 29], "600 K": [19, 21, 41, 52], "900 K": [26, 27, 34, 54]}, "seebeck_coefficient_with_scattering_by_density_of_states_microvolt_per_K": {"300 K": [15, 19, 38, 6], "600 K": [19, 20, 25, 17], "900 K": [27, 27, 28, 22]}, "seebeck_coefficient_by_axis_microvolt_per_K": {"best conducting": {"300 K": [2, 12, 76, 29], "600 K": [15, 17, 37, 52], "900 K": [22, 23, 30, 51]}, "second": {"300 K": [null, 106, 118, 21], "600 K": [50, 54, 87, 60], "900 K": [64, 66, 76, 113]}, "third": {"300 K": [null, null, 101, 27], "600 K": [86, null, null, 56], "900 K": [79, 79, 80, 49]}}, "conductivity_over_relaxation_time_1e18_per_ohm_m_s": {"300 K": [11, 12, 14, 49], "600 K": [22, 22, 23, 44], "900 K": [29, 29, 29, 42]}, "conductivity_over_relaxation_time_by_axis_1e18_per_ohm_m_s": {"best conducting": {"300 K": [32, 32, 39, 130], "600 K": [60, 60, 62, 120], "900 K": [79, 79, 80, 110]}, "second": {"300 K": [1.4, 1.5, 2.3, 7.8], "600 K": [2.8, 2.8, 3.0, 6.9], "900 K": [4.0, 4.0, 4.2, 7.2]}, "third": {"300 K": [1.2, 1.3, 1.7, 6.6], "600 K": [2.5, 2.5, 2.8, 6.1], "900 K": [3.2, 3.3, 3.4, 5.5]}}, "undoped_seebeck_coefficient_microvolt_per_K": {"300 K": 7, "600 K": 19, "900 K": 26}, "undoped_seebeck_coefficient_with_scattering_by_density_of_states_microvolt_per_K": {"300 K": 15, "600 K": 19, "900 K": 27}, "undoped_seebeck_coefficient_by_axis_microvolt_per_K": {"best conducting": {"300 K": 1, "600 K": 15, "900 K": 22}, "second": {"300 K": null, "600 K": 50, "900 K": 64}, "third": {"300 K": null, "600 K": 86, "900 K": 79}}, "undoped_conductivity_over_relaxation_time_1e18_per_ohm_m_s": {"300 K": 11, "600 K": 22, "900 K": 29}, "undoped_conductivity_over_relaxation_time_by_axis_1e18_per_ohm_m_s": {"best conducting": {"300 K": 32, "600 K": 60, "900 K": 79}, "second": {"300 K": 1.4, "600 K": 2.8, "900 K": 4.0}, "third": {"300 K": 1.2, "600 K": 2.5, "900 K": 3.2}}, "undoped_carriers_of_each_sign_per_cm3": {"300 K": 5.5e+19, "600 K": 1.7e+20, "900 K": 3.4e+20}, "fermi_level_below_the_valence_band_top_eV": {"300 K": [0.01, 0.02, 0.04, 0.18], "600 K": [0.02, 0.02, 0.04, 0.17], "900 K": [0.02, 0.02, 0.04, 0.16]}, "conductivity_mass_in_electron_masses": {"300 K": [0.25, 0.25, 0.28, 0.58], "600 K": [0.4, 0.41, 0.42, 0.66], "900 K": [0.57, 0.58, 0.59, 0.78]}, "seebeck_mass_in_electron_masses": {"300 K": [1.4, 1.4, 1.4, 0.97], "600 K": [1.3, 1.3, 1.3, 1.0], "900 K": [1.2, 1.2, 1.2, 0.99]}, "highest_power_factor_over_relaxation_time_1e10_W_per_m_K2_s": {"300 K": 15, "600 K": 16, "900 K": 12}, "doping_at_that_power_factor_per_cm3": {"300 K": 2e+20, "600 K": 6e+20, "900 K": 9e+20}, "seebeck_coefficient_at_that_power_factor_microvolt_per_K": {"300 K": 84, "600 K": 68, "900 K": 56}, "overlap_of_these_bands_eV": 0.01}, "ground_state": {"method": "r²SCAN+rVV10", "program": "dft", "energy_above_hull_meV_per_atom": 0, "magnetic_order": "none"}, "notes_on_the_results": {"notes": ["The undoped crystal's own electrons and holes change the coefficient by 10 μV/K or more up to 10²⁰ per cm³ at 300 K, up to 10²⁰ at 600 K and up to 10²¹ at 900 K, and the second set's often at heavier doping and lower temperature too. Those values hang on the overlap, and on giving electrons and holes the same relaxation time. r²SCAN can close a real gap.", "The bands have an overlap of 0.01 eV, against a gap or overlap of under 0.05 eV without spin–orbit coupling. A narrow gap or an overlap can change much with the method, and these results with it. r²SCAN puts empty f bands too low and filled ones too high, so these results would be unreliable if the narrow f bands of La lay near a band edge, which this calculation doesn't tell.", "The sums count the calculated bands' states within 1.2 eV of the band edges, with BoltzTraP2's limit on the Fermi function's argument (fd._FD_XMAX) set to 60. For the second set, our script finds the mean squared velocity at each energy in bins of 0.005 meV, on up to eight randomly shifted k-meshes.", "BoltzTraP2 interpolated the bands from 1,661 k-points that symmetry leaves distinct, and misses further points near the edges by about 2 meV. The crystal's lattice planes lie up to 12.4 Å apart, so each k-point near a band edge was put on a line of 16 across the zone, at right angles to those planes. As a check, the sums were repeated with lines of half as many, and with a Fourier series that is smoother from one line to the next, and on a coarser mesh of the interpolated bands, each time with other random shifts. That changes the given tables of Seebeck coefficients and conductivities by 5% or less, with a coefficient's size taken as at least 86 μV/K and at most 500. Any that it changes by over 5%, or doesn't give, is null, as is an axis's coefficient wherever its conductivity is. So is any mass or power factor that rests on one, or itself changes by over 10%, or whose best doping isn't settled.", "If the real crystal has a gap, even HSE06 may leave it too narrow or closed, since the structure was relaxed without one, which can move the bonds that set it.", "The undoped values hang on the overlap, and the coefficient above all on the assumption that electrons and holes have the same relaxation time.", "The values without an axis are for grains of all orientations side by side. In so low a symmetry the axes are the conductivity's principal ones, which are found anew at each doping and temperature. It can conduct under 5% as well along the second and along the third as it does at best, so the coefficient there is of little use, and a few carriers of the other sign can set it.", "The highest power factor is sought among the dopings of 10¹⁷ to 10²¹ per cm³ that give the coefficient the carriers' own sign, and leave the Fermi level within 0.5 eV of the overlap. At 300, 600 and 900 K its coefficient is under 100 μV/K in size, so the carriers' own conduction of heat would leave a poor thermoelectric.", "The remaining notes are on the crystal's structure and ground state.", "Learned potentials relaxed some other structures of this formula and put them higher, and DFT didn't calculate them, so one may still be lower.", "The ground state's bands, in r²SCAN+rVV10, touch or overlap only slightly, and that functional can close a real gap."]}, "run_times": {"this_property": ["r²SCAN single point (14 atoms, 24 k-points): 31 s on 4 vCPUs (Intel Xeon).", "r²SCAN single point (14 atoms, 168 k-points): 24 s on 16 vCPUs (Intel Xeon).", "r²SCAN single point with band energies, 3 runs (14 atoms, 100 k-points): from 36 s (bands at 53 k-points) to 65 s (bands at 140 k-points) on 16 vCPUs (Intel Xeon), summing to 2.7 min.", "r²SCAN+SOC single point with band energies, 6 runs (14 atoms, 120 k-points): from 2.5 min (bands at 25 k-points) to 5.8 min (bands at 133 k-points) on 16 vCPUs (Intel Xeon), summing to 27 min.", "r²SCAN+SOC single point with band energies, 6 runs (14 atoms, 120 k-points): from 4.3 min (bands at 166 k-points) to 12 min (bands at 167 k-points) on 16 vCPUs (Intel Xeon), summing to 55 min.", "BoltzTraP2, band interpolation and Boltzmann transport, 4 runs (14 atoms, 10 bands): from 35 s (1,065 irreducible k-points) to 55 s (1,661 irreducible k-points) on 4 vCPUs (AMD EPYC), summing to 3.0 min.", "Together these used 23 vCPU-hours."]}}